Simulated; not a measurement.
{"formula": "CeRhSn2", "space_group": "Cmcm", "property": "magnetic ground state among collinear orders", "method": {"name": "r²SCAN", "program": "dft", "known_error": "On compounds of Ce, Yb and the actinides in our tests, it told rightly whether a magnet has a net moment or is an antiferromagnet in 29 of 41, and gave moments to 30 of 43 that have no magnetic order. Its competing phases and elements may have used any of our builds. Put on one zero, their energies agreed within 0.13 meV per atom in nine of ten, but about one magnetic run in fifty ended in another state."}, "notes": ["The moments are spins alone, and a site's is that within a sphere whose radius is about 0.4 of its atom's shortest bond.", "A label such as Ce1 counts that element's sites, in the structure's order.", "r²SCAN leaves the 4f electron of trivalent Ce at the Fermi level, which can make an insulator a metal. A partly filled 4f shell has several states in r²SCAN, and a calculation can end in one that is up to 0.1 eV per atom above the lowest.", "r²SCAN can give a metal moments that are too large, or that the real one lacks, and can choose the wrong order.", "The moment on Ce is the spin alone, without the orbital moment, which opposes the spin and is usually larger."], "caution": "Some of these results are doubtful; see the notes after them.", "structure": {"cell": {"a": 4.628, "b": 17.093, "c": 9.646}, "sites": [["Ce", "4a", 0, 0, 0], ["Ce", "4c", 0, 0.2052, 0.25], ["Rh", "8f", 0, 0.3532, 0.5046], ["Sn", "4c", 0, 0.4086, 0.25], ["Sn", "4c", 0, 0.5738, 0.25], ["Sn", "8f", 0, 0.198, 0.5889]], "relaxed_in": "r²SCAN", "starting_structure": "a calculated one from the Materials Project"}, "values": {"magnetic_order": "antiferromagnetic", "kind_of_order_is_decided_in_this_method": false, "net_moment_μB_per_formula_unit": 0.0, "site_moments_μB": {"Ce1": [1.06, -1.06], "Ce2": [0.92, -0.92]}, "list_of_orders_from_another_structure_or_filling": [{"order": "the ground state's order (spins opposed in half of the Ce1–Ce2 pairs at 4.28 Å, all of the Ce1–Ce1 pairs at 4.61 Å and half of the Ce2–Ce2 pairs at 5.54 Å)", "energy_meV_per_magnetic_atom": -33}, {"order": "spins opposed in half of the Ce1–Ce2 pairs at 4.28 Å, none of the Ce1–Ce1 pairs at 4.61 Å and all of the Ce2–Ce2 pairs at 5.54 Å", "energy_meV_per_magnetic_atom": -31}, {"order": "spins opposed in all of the Ce1–Ce2 pairs at 4.28 Å, none of the Ce1–Ce1 pairs at 4.61 Å and none of the Ce2–Ce2 pairs at 5.54 Å", "energy_meV_per_magnetic_atom": -28}, {"order": "parallel spins", "energy_meV_per_magnetic_atom": 0}]}, "ground_state": {"method": "r²SCAN", "program": "dft", "energy_above_hull_meV_per_atom": 0}, "notes_on_the_results": {"notes": ["By their coarse meshes of k-points, the list's energies can be several meV off.", "Learned potentials relaxed some other structures of this formula and put them higher, and DFT didn't calculate them, so one may still be lower.", "The magnetic order is undecided, since the lowest states are too close to rank with confidence. One of them has a net moment of 1.0 μB per formula unit, and the values are for another. Spins are opposed in half of the Ce1–Ce2 pairs at 4.26 Å and in all of the Ce1–Ce1 pairs at 4.63 Å. The spins form (112) layers 1.0 to 1.3 Å apart, three up and three down.", "This is the lowest state found from 11 collinear starts. The list's distances and energies, per Ce, are from rougher runs with fewer k-points, on the structure to which parallel spins first relaxed. With the two compared states relaxed and with the full k-points, this state lies 0.3 meV per Ce below parallel spins. The list leaves out further states, from −24 up.", "Parallel spins gain 33 meV per Ce by a distortion that changes the crystal's symmetry, to which an opposed order led, and the comparison allows for that. Much of that gain may come from another filling of the f orbitals, and not from the atoms' moves.", "The list is from before parallel spins gained 33 meV per Ce, so its differences hold much of that gain, and aren't couplings of the spins.", "Its bands and formation energy have no values with spin–orbit coupling, since the further runs for that didn't find the crystal's magnetic state again.", "The sizes of their spin moments in μB with the coupling, and in brackets without it, are: Ce 0.90 to 1.05 (0.92 to 1.06)."]}}